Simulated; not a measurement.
{"formula": "Cs3AcBi2O6", "space_group": "P-3m1", "property": "refractive index and optical absorption", "method": {"name": "r²SCAN+rVV10 by independent particles, moved to HSE06's gap, without excitons, local fields, phonons or spin–orbit coupling", "program": "dft", "known_error": "In our tests on 54 crystals with direct gaps over 1.2 eV, it missed the refractive index measured below the gap by 3% on average, while Abbe numbers were about a quarter too high, and absorption near the edge was often only half the measured."}, "notes": ["If p, d or f levels of Bi form a band edge, spin–orbit coupling mixes them, which can brighten a weak or forbidden transition, though not one that parity forbids.", "The onsets share the error of HSE06's gap. In our tests on 150 semiconductors to which it gave 1 to 4 eV, HSE06 missed the measured gap by 0.3 eV on average, and was up to about 1 eV too narrow in ionic ones.", "Coordinates of k are in the reciprocal axes of the conventional cell.", "The remaining notes are on the crystal's structure and ground state.", "Without spin–orbit coupling, a wide gap in r²SCAN+rVV10 of an oxide of Bi is typically within about 10% of the measured edge of absorption."], "caution": "Some of these results are doubtful; see the notes after them.", "structure": {"cell": {"a": 6.536, "c": 7.849}, "sites": [["Cs", "1a", 0, 0, 0], ["Cs", "2d", "1/3", "2/3", 0.3496], ["Bi", "2d", "1/3", "2/3", 0.8179], ["Ac", "1b", 0, 0, 0.5], ["O", "6i", 0.1761, 0.8239, 0.6888]], "relaxed_in": "r²SCAN+rVV10", "starting_structure": "a calculated one from the Alexandria database"}, "values": {"refractive_index_at_long_wavelengths": 1.93, "electronic_permittivity": 3.74, "refractive_index_at_589_nm": 1.99, "refractive_index_at_589_nm_by_polarisation": {"across c": 2.01, "along c": 1.96}, "birefringence_at_long_wavelengths": 0.044, "birefringence_at_589_nm": 0.055, "abbe_number": 21, "onset_of_direct_absorption_at_1_per_μm_eV": 4.16, "onset_above_band_gap_eV": 0.22, "onset_of_direct_absorption_at_10_per_μm_eV": 4.18, "direct_absorption_at_589_nm_per_μm": 0, "efficiency_of_an_ideal_solar_cell_0.5_μm_thick_by_direct_absorption_percent": 0.0}, "ground_state": {"method": "r²SCAN+rVV10", "program": "dft", "energy_above_hull_meV_per_atom": 0, "magnetic_order": "none"}, "notes_on_the_results": {"notes": ["Every transition is moved up by 0.76 eV, which makes the least direct gap 4.16 eV, as in HSE06. The band gap in HSE06 is 3.94 eV, and without phonons nothing is absorbed between the two.", "The transition across r²SCAN+rVV10's least direct gap, at a point near k = (0.16, 0.33, 0.36), is weak: its Kane energy 2|p|²/m is 0.51 eV, as a mean over polarisations (0.66 across c and 0.20 along c). The first transition at that point whose mean Kane energy is 1 eV or more lies 2.20 eV higher. But absorption is strong just above that gap, so the transition across the least direct gap doesn't describe the edge.", "Up to 11 eV, the mean ε₂, smoothed by 0.1 eV, has peaks of 2.7 at 4.4 eV, 2.7 at 5.2 eV, 4.8 at 6.4 eV and 3.5 at 8.6 eV.", "Spin–orbit coupling, which is left out, narrows the least direct gap by 0.25 eV, and may move the onsets by as much."]}, "run_times": {"this_property": ["HSE06 single point with band energies (12 atoms, 18 k-points, bands at 5 k-points): 23 s on 16 vCPUs (Intel Xeon).", "r²SCAN+rVV10 single point with independent-particle optics, 2 runs (12 atoms, 72 k-points): 19 s (1 k-point for the optics, 37 empty bands) and 2.9 min (66 empty bands, k·p interpolation between the k-points) on 4 vCPUs (AMD EPYC).", "Together these used 19 vCPU-minutes."]}}